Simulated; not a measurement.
{"formula": "SrTiF6·2H2O", "space_group": "P2_1/c", "property": "lattice thermal conductivity", "of": {"temperature_K": 300}, "method": {"name": "the phonons' Boltzmann equation with three-phonon, four-phonon and isotope scattering, and wave-like tunnelling between branches, on forces from r²SCAN", "program": "The DFT code, phono3py 4.13 and FourPhonon 1.3, with our own scripts for the force constants", "known_error": "In our tests near 300 K, some in PBEsol, crystals that were too anharmonic for this method or had imaginary modes came out at 0.3 to 4 times the measured value."}, "notes": ["The crystal is taken as perfectly ordered, and any mixing of its elements on one kind of site, as in a solid solution, would usually lower the conductivity, and greatly if their masses differ widely.", "An element's sites are numbered in the order in which the structure lists them.", "Wavevectors q are in the reciprocal axes of the conventional cell.", "The remaining notes are on the crystal's structure and ground state.", "In a wide-gap oxide of Ti, V, Nb, Ta, Mo or W, the gap in r²SCAN is typically 0 to 15% below the measured edge of absorption, by our tests."], "caution": "Some of these results are doubtful; see the notes after them.", "values": {"conductivity_W_per_m_K": null}, "structure": {"cell": {"a": 5.995, "b": 9.722, "c": 11.748, "beta": 110.55}, "sites": [["Sr", "4e", 0.2247, 0.1821, 0.0496], ["Ti", "4e", 0.1368, 0.5361, 0.23], ["O", "4e", 0.2047, 0.5852, 0.5906], ["O", "4e", 0.4411, 0.7003, 0.0127], ["H", "4e", 0.226, 0.6018, 0.6753], ["H", "4e", 0.3115, 0.6493, 0.571], ["H", "4e", 0.3245, 0.6509, 0.9456], ["H", "4e", 0.4737, 0.642, 0.0832], ["F", "4e", 0.002, 0.6555, 0.3137], ["F", "4e", 0.0084, 0.6385, 0.0886], ["F", "4e", 0.1443, 0.5673, 0.8131], ["F", "4e", 0.2741, 0.0585, 0.8776], ["F", "4e", 0.2767, 0.0898, 0.6565], ["F", "4e", 0.4128, 0.6474, 0.2689]], "relaxed_in": "r²SCAN", "starting_structure": "a calculated one from the Materials Project"}, "ground_state": {"method": "r²SCAN", "program": "dft", "energy_above_hull_meV_per_atom": 0, "magnetic_order": "none"}, "notes_on_the_results": {"notes": ["The conductivity isn't settled, since the calculation gives its phonons a mean width of 45.0% of their frequencies, counting none as over 100%, which is too wide for the method, whose limit is 8%. That width may be the method's error, since the crystal has stiff bonds, with phonons up to 3778 cm⁻¹, and where such bonds swing, as in a molecular ion, this method can overstate four-phonon scattering. Without four-phonon scattering, whose calculated rates are unsure once they are so high, the mean width would be 6.3%. The fitted force constants give no imaginary phonon.", "The solution itself came to 1.41 W/(m K), as a mean over directions. That and the figures below may be far off, and count as no values. In our tests, crystals that were too anharmonic mostly came out at 0.4 to 0.9 times their measured conductivities, but CuI at 4 times. The force constants were fitted to the forces in 70 randomly displaced supercells, with Born charges found by perturbation theory with r²SCAN.", "By direction, the solution came to 0.91 W/(m K) along a, 1.27 along b and 1.99 along c, and its principal values are 0.90, 1.27 and 2.06. The lowest lies 6° from a.", "The heat capacity is 2.50 MJ/(m³ K). In displacements as large as classical thermal motion's, the cubic forces are 21% of the harmonic ones. The strongest bonds set that figure, which says little of a loosely held atom. Over all the modes, most of which carry little heat, the phonons' widths are on average 45.0% of their frequencies, and would be 6.3% without four-phonon scattering. Four-phonon collisions make 72% of the scattering of those that carry the heat.", "Half of the heat is carried by phonons below 36 cm⁻¹, and nine tenths below 160, in a spectrum that reaches 3778 and whose widest gap runs from 1649 to 3495. Half is carried by free paths of over 0.50 nm, in modes that hold 0.87% of the heat capacity. Half is carried by phonons that are faster than 1.5 km/s, and half by those that live longer than 0.41 ps. These medians follow whichever modes still carry the heat, so more scattering can raise them. Those figures are of the mean over directions. In the worst one, half of the heat is carried by modes that hold 0.19% of the heat capacity, and the carriers' velocities have a median component that way of 1.5 km/s, and their lifetimes a median of 0.49 ps. In the best, those are 0.52%, 1.1 km/s and 0.45 ps.", "By frequency, in steps of 50 cm⁻¹ from zero, the shares of the heat are 57, 19, 12, 5, 2 and 2%, with 3% above 300. By branch, counted from the lowest at each wavevector, the first 6 carry 13, 33, 8, 3, 2 and 2%, and the other 162 together 40%.", "These are the 8 modes with the largest shares of the heat on this mesh of 63 wavevectors, each with its number of equivalent wavevectors, its frequency, speed and lifetime, and their joint share: branch 2 at q = (1/7, 0, 0), ×2, 21 cm⁻¹, 2.4 km/s, 5.0 ps, 12.7%; branch 2 at q = (0, 0, 1/3), ×2, 27 cm⁻¹, 2.6 km/s, 2.0 ps, 8.3%; branch 1 at q = (1/7, 0, 0), ×2, 17 cm⁻¹, 1.9 km/s, 1.9 ps, 3.2%; branch 1 at q = (1/7, 0, −1/3), ×2, 22 cm⁻¹, 2.2 km/s, 0.99 ps, 2.8%; branch 2 at q = (1/7, 0, −1/3), ×2, 24 cm⁻¹, 2.4 km/s, 0.70 ps, 2.3%; branch 3 at q = (1/7, 0, −1/3), ×2, 35 cm⁻¹, 2.8 km/s, 0.49 ps, 2.2%; branch 3 at q = (0, 0, 1/3), ×2, 32 cm⁻¹, 2.7 km/s, 0.46 ps, 2.0%; branch 2 at q = (0, 1/3, 0), ×2, 30 cm⁻¹, 2.3 km/s, 0.42 ps, 1.7%. The modes nearest Γ also stand for the longer waves that the mesh misses, so their shares, and those of the lowest frequencies, depend on the mesh. The four-phonon rates are sampled at random, so the lifetime and share of a mode that is scattered mostly that way can be far off.", "It would be 20% higher without four-phonon scattering, the same with one isotope of each element, and the same by relaxation times, which treat every collision as resisting the flow. Tunnelling between modes gives 95% of it, or 1.3 W/(m K), which is left out of the shares of the heat above. In grains of 100 nm, whose walls scatter every phonon, it is 1.41 W/(m K), or 100% as much. That includes 1.3 W/(m K) of tunnelling, which was calculated again with the walls' scattering added to the modes' widths. Of the heat in those grains, tunnelling aside, half is carried below 39 cm⁻¹ and nine tenths below 162, and the lowest three branches carry 53%. With tunnelling, the conductivity within such a grain is 0.91 W/(m K) along a, 1.27 along b and 1.99 along c. Tunnelling isn't calculated again for the mean values without four-phonon scattering and with one isotope of each element, but is held at 1.3 W/(m K).", "By the fitted force constants, the lowest optical mode at Γ is 42 cm⁻¹, with 91% of its kinetic energy on F (23% on F4 and 21% on F2); and the lowest mode of the waves that double the cell, at q = (0, 1/2, 1/2), is 25 cm⁻¹, with 47% of its kinetic energy on F (10% on F2 and 10% on F1), 26% on Sr and 16% on Ti. Under 40 cm⁻¹ the fit can be off by tens of cm⁻¹, and can hide a weak instability. A mode can be low because its atoms are heavy, so these shares needn't show which atom is held most loosely.", "At 300 K its phonons are strongly damped. Heat then also shifts their frequencies, which is left out, and can change the value by a third or more. The widths and the four-phonon share may be too high, and the conductivity too low, since the crystal has stiff bonds, with phonons up to 3778 cm⁻¹, and where such bonds swing, as in a molecular ion, this method can overstate four-phonon scattering. Hydrogen's zero-point motion is large, and its effect on the force constants is left out. In our test, r²SCAN gave LiH 1.5 times its measured conductivity, and NaH 3 times a pressed pellet's.", "A separate calculation of its harmonic spectrum, by frozen waves, found no imaginary mode at its own wavevectors."]}, "run_times": {"this_property": ["Drawing of randomly displaced supercells: 9 s on 4 vCPUs (Intel Xeon).", "r²SCAN single point, 74 runs: from 8 s (168 atoms, 2 k-points) to 1.9 min (168 atoms, 2×2×2 k-mesh) on 16 vCPUs, summing to 46 min.", "r²SCAN DFPT permittivity and Born charges with their ground state (56 atoms, 16 k-points, further k-points of its own for the field's response): 64 s on 16 vCPUs (Intel Xeon).", "phono3py and FourPhonon, phonon Boltzmann transport with three-phonon scattering and randomly sampled four-phonon processes, after a fit of force constants to given forces (56 atoms, 63 three-phonon q-points): 36 min on 32 vCPUs (AMD EPYC).", "Together these used 32 vCPU-hours."]}}